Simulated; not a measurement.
{"formula": "Rb2VBr2Cl4", "space_group": "I4/mmm", "property": "band gap and magnetic moments under pressure", "method": {"name": "r²SCAN+U+rVV10 (U = 1 eV on V), from cells of slightly less and more volume with the shape and atoms relaxed, at 0 K", "program": "dft", "known_error": "In our tests of r²SCAN on nine mostly stiff crystals without moments, the gap's dE/d ln V was on average 1.0 eV from the measured one and its dE/dP 7 meV per GPa, though a soft crystal's error per GPa can be many times that, and those tests say nothing of a magnet's slopes."}, "notes": ["The remaining notes are on the crystal's structure and ground state.", "In our tests on five chlorides and bromides, the gap in r²SCAN with a U was up to 1.5 eV too narrow.", "r²SCAN+U+rVV10 can choose the wrong magnetic order, or give one to a crystal that really has none.", "A U can give moments to a compound with one d electron that really has none, as it does the metal SrVO₃, and VO₂, whose ions really pair."], "caution": "The crystal's structure or ground state is in some doubt; see the notes after the results.", "structure": {"cell": {"a": 7.039, "c": 10.101}, "sites": [["Rb", "4d", 0, 0.5, 0.25], ["V", "2a", 0, 0, 0], ["Br", "4e", 0, 0, 0.2482], ["Cl", "8h", 0.2317, 0.2317, 0]], "relaxed_in": "r²SCAN+U+rVV10 (U = 1 eV on V)", "starting_structure": "a calculated one from the Alexandria database"}, "values": {"gap_slope_with_pressure_meV_per_GPa": -68.1, "gap_slope_with_log_volume_eV": 1.24, "least_direct_gap_slope_with_log_volume_eV": 1.24, "log_moment_slope_with_log_volume": 0.07, "hydrostatic_bulk_modulus_GPa": 18.2}, "ground_state": {"method": "r²SCAN+U+rVV10", "program": "dft", "energy_above_hull_meV_per_atom": 14, "band_gap_eV": 0.86, "magnetic_order": "ferromagnetic", "kind_of_order_is_decided_in_this_method": false}, "notes_on_the_results": {"notes": ["With 2% less and more volume (steps of 0.02 in ln V), and the shape and atoms relaxed, in the same magnetic order, the pressure changes by +0.39 and −0.34 GPa, which is a bulk modulus of 18.2 GPa. Each 1% of volume changes a by 0.32% and c by 0.36%.", "The r²SCAN+U+rVV10 gap changes by −25 meV when squeezed and by +24 meV when stretched, so dE/d ln V is 1.24 eV and dE/dP is −68.1 meV per GPa.", "The gap stays direct, so the least direct gap has nearly the same slope.", "The integral of the spin density's size, which is 0.15 μB per atom, changes by −0.14% when squeezed and by +0.14% when stretched, so d ln m/d ln V is 0.07. The net moment doesn't change.", "The remaining notes are on the crystal's structure and ground state.", "The magnetic order is undecided, since the lowest states are too close to rank with confidence. The spins lie 7.0 Å or more apart and hardly couple, so they would be paramagnetic at all but the lowest temperatures.", "The gap depends on the order: in r²SCAN+U+rVV10 and on the same k-points, another state, with opposed spins and no net moment, has a gap that is 0.23 eV wider."]}, "run_times": {"this_property": ["r²SCAN+U+rVV10 relaxation in a fixed cell, 8 runs (9 atoms, 144 k-points, spin-polarised): from 6 s (1 step) to 17 s (3 steps) on 16 vCPUs, summing to 86 s.", "r²SCAN+U+rVV10 single point with band energies, 3 runs (9 atoms, 144 k-points, bands at 37 k-points, spin-polarised): 6 to 14 s each on 16 vCPUs, summing to 31 s.", "Together these used 31 vCPU-minutes."]}}